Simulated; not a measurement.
{"formula": "PbBiFeTiO6", "space_group": "Imm2", "property": "altermagnetism and spin splitting", "method": {"name": "r²SCAN+U (U = 2.5 eV on Fe and 1.4 eV on Ti)", "program": "dft", "known_error": "Its classing of a given order agreed with a second analysis for all 137 antiferromagnets in our tests, so it is as sure as the calculated order and structure."}, "notes": ["The values leave out spin–orbit coupling.", "The remaining notes are on the crystal's structure and ground state.", "In our tests on oxides, the gap in r²SCAN with a U missed measured ones by 0.5 eV on average, and was about as often too wide as too narrow.", "With spin–orbit coupling a gap in r²SCAN+U is usually too narrow, so it needn't be nearer the real one than the gap without.", "r²SCAN+U can choose the wrong magnetic order, or give one to a crystal that really has none."], "values": {"is_altermagnet": false, "largest_spin_moment_within_a_sphere_μB": 3.76}, "structure": {"cell": {"a": 5.389, "b": 5.4, "c": 9.185}, "sites": [["Pb", "2a", 0, 0, 0], ["Bi", "2a", 0, 0, 0.4675], ["Fe", "2b", 0, 0.5, 0.2565], ["Ti", "2b", 0, 0.5, 0.774], ["O", "2b", 0, 0.5, 0.0576], ["O", "2b", 0, 0.5, 0.5841], ["O", "8e", 0.2444, 0.2447, 0.327]], "relaxed_in": "r²SCAN+U (U = 2.5 eV on Fe and 1.4 eV on Ti)", "starting_structure": "a calculated one from the Materials Project"}, "ground_state": {"method": "r²SCAN+U", "program": "dft", "energy_above_hull_meV_per_atom": 19, "magnetic_order": "antiferromagnetic"}, "notes_on_the_results": {"notes": ["In the calculated order, spins are parallel out to 5.39 Å, and opposed in all of the Fe–Fe pairs at 5.97 Å and in none at 7.63 Å. The real crystal's pattern can be another.", "It isn't an altermagnet, since a translation takes one spin's atoms to the other's, which makes the two spins' bands the same at every k-point. None of the orders that were searched is one."]}}